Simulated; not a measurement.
{"formula": "Ga4SnSe7", "space_group": "Pc", "property": "formation and cohesive energy", "units": {"formation energy": "eV per atom", "cohesive energy": "eV per atom"}, "notes": ["The measured volume is a single paper's, mostly at room temperature, and other papers' can differ from it by 1 or 2%.", "These energies are for 0 K, without zero-point motion, and without spin–orbit coupling unless their method names it.", "The starting structure is a measured one from the Crystallography Open Database, with 24 atoms in the primitive cell.", "A method without structure_from relaxed the crystal itself. Its time sums all of its runs on this crystal, with any search of magnetic orders. A method with structure_from starts from that ground state, whose runs its time leaves out, and so does one with relaxed_again_from, which then relaxes the crystal by its own method. Runs on elements and free atoms, which many crystals share, are mostly left out too. Machines differ, so like runs' times can differ severalfold. K-points are counted before symmetry."], "caution": "Some of these results are doubtful; see the notes after them.", "calculated": {"the local density approximation": [{"method": "LDA", "program": "our DFT code", "notes": ["Its PAW files were made for PBE, and in tests two programs' LDA formation energies typically differed by 0.01 eV per atom, and by 0.02 in oxides."], "values": {"formation energy": -0.53}, "volume_above_measured_percent": -4.4, "vCPU_hours": 0.65, "longest_run": "Our DFT code, LDA single point with band energies (24 atoms, 18 k-points, bands at 69 k-points): 73 s on 16 vCPUs (AMD EPYC)"}], "GGAs": [{"method": "AM05", "program": "VASP 6.6.1", "values": {"formation energy": -0.564}, "volume_above_measured_percent": 2.9}, {"method": "BLYP", "program": "our DFT code", "values": {"formation energy": -0.588}, "volume_above_measured_percent": 17.1, "vCPU_hours": 0.62, "longest_run": "Our DFT code, BLYP single point (24 atoms, 18 k-points, spin-polarised): 42 s on 4 vCPUs (AMD EPYC)"}, {"method": "PBE", "program": "VASP 6.6.1", "values": {"formation energy": -0.576}, "volume_above_measured_percent": 7.5}, {"method": "PBE", "program": "our DFT code", "values": {"formation energy": -0.58}, "volume_above_measured_percent": 7.5, "vCPU_hours": 0.41, "longest_run": "Our DFT code, PBE single point (24 atoms, 18 k-points, spin-polarised): 39 s on 4 vCPUs (AMD EPYC)"}, {"method": "PBEsol", "program": "our DFT code", "values": {"formation energy": -0.546}, "volume_above_measured_percent": -0.3, "vCPU_hours": 0.72, "longest_run": "Our DFT code, PBEsol single point with band energies (24 atoms, 18 k-points, bands at 56 k-points): 1.7 min on 16 vCPUs (Intel Xeon)"}, {"method": "PBEsol", "program": "VASP 6.6.1", "values": {"formation energy": -0.541}, "volume_above_measured_percent": -0.1}, {"method": "revPBE", "program": "our DFT code", "values": {"formation energy": -0.559}, "volume_above_measured_percent": 12.9, "vCPU_hours": 0.96, "longest_run": "Our DFT code, revPBE single point with band energies (24 atoms, 12 k-points, bands at 27 k-points): 69 s on 16 vCPUs (Intel Xeon)"}, {"method": "RPBE", "program": "our DFT code", "values": {"formation energy": -0.556}, "volume_above_measured_percent": 15.0, "vCPU_hours": 0.51, "longest_run": "Our DFT code, RPBE single point (24 atoms, 18 k-points, spin-polarised): 41 s on 4 vCPUs (AMD EPYC)"}], "GGAs with dispersion forces": [{"method": "BEEF-vdW", "program": "VASP 6.6.1", "values": {"formation energy": -0.585}, "volume_above_measured_percent": 9.4}, {"method": "optB86b-vdW", "program": "VASP 6.6.1", "values": {"formation energy": -0.55}, "volume_above_measured_percent": 1.9}, {"method": "optB88-vdW", "program": "VASP 6.6.1", "values": {"formation energy": -0.566}, "volume_above_measured_percent": 4.1}, {"method": "PBE+D3", "program": "our DFT code", "caution": "Some of these results are doubtful; see the notes after them.", "values": {"formation energy": -0.554}, "volume_above_measured_percent": 0.5, "vCPU_hours": 0.62, "longest_run": "Our DFT code, PBE+D3 single point with band energies (24 atoms, 18 k-points, bands at 55 k-points): 67 s on 16 vCPUs (AMD EPYC)"}, {"method": "rev-vdW-DF2", "program": "VASP 6.6.1", "values": {"formation energy": -0.55}, "volume_above_measured_percent": 2.4}, {"method": "revPBE+D3", "program": "our DFT code", "caution": "Some of these results are doubtful; see the notes after them.", "values": {"formation energy": -0.547}, "volume_above_measured_percent": -1.7, "vCPU_hours": 0.41, "longest_run": "Our DFT code, revPBE+D3 single point (24 atoms, 18 k-points, spin-polarised): 39 s on 4 vCPUs (AMD EPYC)"}, {"method": "rVV10", "program": "VASP 6.6.1", "values": {"formation energy": -0.535}, "volume_above_measured_percent": 5.8}, {"method": "vdW-DF-cx", "program": "VASP 6.6.1", "values": {"formation energy": -0.536}, "volume_above_measured_percent": 0.0}, {"method": "vdW-DF2", "program": "VASP 6.6.1", "values": {"formation energy": -0.558}, "volume_above_measured_percent": 15.5}, {"method": "vdW-DF3-opt2", "program": "VASP 6.6.1", "values": {"formation energy": -0.542}, "volume_above_measured_percent": 1.4}], "meta-GGAs": [{"method": "LAK", "program": "VASP 6.6.1", "values": {"formation energy": -0.685}, "volume_above_measured_percent": 8.0}, {"method": "MS2", "program": "VASP 6.6.1", "values": {"formation energy": -0.569}, "volume_above_measured_percent": 2.6}, {"method": "OFR2", "program": "VASP 6.6.1", "notes": ["In our tests this functional took one or more elements, which it isn't run on, to energies that seem too low by over 0.1 eV per atom. A compound could do the same."], "values": {"formation energy": -0.6}, "volume_above_measured_percent": -0.3}, {"method": "r²SCAN", "program": "our DFT code", "values": {"formation energy": -0.677, "cohesive energy": 3.37}, "volume_above_measured_percent": 3.4, "vCPU_hours": 0.8, "longest_run": "Our DFT code, r²SCAN single point with band energies (24 atoms, 18 k-points, bands at 68 k-points): 50 s on 16 vCPUs (AMD EPYC)"}, {"method": "r²SCAN", "program": "VASP 6.6.1", "values": {"formation energy": -0.673, "cohesive energy": 3.36}, "volume_above_measured_percent": 3.2}, {"method": "r²SCAN", "program": "ABINIT 10.8.3", "values": {"formation energy": -0.677}, "volume_above_measured_percent": 3.1}, {"method": "r²SCAN+D3", "program": "our DFT code", "caution": "Some of these results are doubtful; see the notes after them.", "values": {"formation energy": -0.67}, "volume_above_measured_percent": 0.8, "vCPU_hours": 0.57, "longest_run": "Our DFT code, r²SCAN+D3 single point with band energies (24 atoms, 18 k-points, bands at 68 k-points): 38 s on 16 vCPUs (AMD EPYC)"}, {"method": "r²SCAN+D4", "program": "our DFT code", "values": {"formation energy": -0.67}, "volume_above_measured_percent": 1.0, "vCPU_hours": 0.58, "longest_run": "Our DFT code, r²SCAN+D4 single point with band energies (24 atoms, 18 k-points, bands at 68 k-points): 41 s on 16 vCPUs (AMD EPYC)"}, {"method": "r²SCAN+rVV10", "program": "our DFT code", "values": {"formation energy": -0.664, "cohesive energy": 3.54}, "volume_above_measured_percent": 0.5, "vCPU_hours": 0.57, "longest_run": "Our DFT code, r²SCAN+rVV10 single point with band energies (24 atoms, 18 k-points, bands at 68 k-points): 38 s on 16 vCPUs (AMD EPYC)"}, {"method": "r²SCAN+rVV10, corrected for spin–orbit coupling", "program": "our DFT code", "structure_from": "r²SCAN+rVV10", "spin_orbit_shift_from": {"formation energy": "r²SCAN+rVV10+SOC in our DFT code"}, "values": {"formation energy": -0.661}, "vCPU_hours": 0.18, "longest_run": "Our DFT code, r²SCAN+rVV10+SOC single point with band energies (24 atoms, 12 k-points, bands at 10 k-points): 40 s on 16 vCPUs (AMD EPYC)"}, {"method": "r²SCAN, corrected for spin–orbit coupling", "program": "our DFT code", "structure_from": "r²SCAN", "spin_orbit_shift_from": {"formation energy": "r²SCAN+SOC in our DFT code"}, "values": {"formation energy": -0.674}, "vCPU_hours": 0.17, "longest_run": "Our DFT code, r²SCAN+SOC single point with band energies (24 atoms, 12 k-points, bands at 10 k-points): 38 s on 16 vCPUs (AMD EPYC)"}], "hybrid functionals": [{"method": "B3LYP", "program": "our DFT code", "values": {"formation energy": -0.686}, "volume_above_measured_percent": 12.0, "vCPU_hours": 2.4, "longest_run": "Our DFT code, B3LYP relaxation (24 atoms, 12 k-points, 9 steps): 1.8 min on 32 vCPUs (AMD EPYC)"}, {"method": "HSE06", "program": "our DFT code", "values": {"formation energy": -0.676}, "volume_above_measured_percent": 4.6, "vCPU_hours": 2.6, "longest_run": "Our DFT code, HSE06 single point with band energies (24 atoms, 9 k-points, bands at 1 k-point): 94 s on 16 vCPUs (Intel Xeon)"}, {"method": "HSE06", "program": "VASP 6.6.1", "values": {"formation energy": -0.68}, "volume_above_measured_percent": 3.1}, {"method": "HSE06+D3", "program": "our DFT code", "caution": "Some of these results are doubtful; see the notes after them.", "values": {"formation energy": -0.663}, "volume_above_measured_percent": -2.5, "vCPU_hours": 1.8, "longest_run": "Our DFT code, HSE06+D3 relaxation (24 atoms, 12 k-points, 6 steps): 1.8 min on 16 vCPUs (AMD EPYC)"}, {"method": "HSEsol", "program": "our DFT code", "values": {"formation energy": -0.669}, "volume_above_measured_percent": -0.4, "vCPU_hours": 11, "longest_run": "Our DFT code, HSEsol relaxation (24 atoms, 12 k-points, 7 steps): 16 min on 32 vCPUs (Intel Xeon)"}, {"method": "PBE0", "program": "our DFT code", "values": {"formation energy": -0.686}, "volume_above_measured_percent": 4.3, "vCPU_hours": 3.7, "longest_run": "Our DFT code, PBE0 single point with band energies (24 atoms, 18 k-points, bands at 3 k-points): 3.7 min on 32 vCPUs (Intel Xeon)"}, {"method": "r²SCAN0", "program": "our DFT code", "values": {"formation energy": -0.744}, "volume_above_measured_percent": 2.3, "vCPU_hours": 2.2, "longest_run": "Our DFT code, r²SCAN0 relaxation (24 atoms, 12 k-points, 6 steps): 79 s on 32 vCPUs (AMD EPYC)"}, {"method": "r²SCANh", "program": "our DFT code", "values": {"formation energy": -0.706}, "volume_above_measured_percent": 2.8, "vCPU_hours": 2.5, "longest_run": "Our DFT code, r²SCANh relaxation (24 atoms, 12 k-points, 6 steps): 94 s on 32 vCPUs (AMD EPYC)"}, {"method": "HSE06, corrected for spin–orbit coupling", "program": "our DFT code", "structure_from": "HSE06", "spin_orbit_shift_from": {"formation energy": "r²SCAN+SOC in our DFT code"}, "values": {"formation energy": -0.673}, "vCPU_hours": 2.0, "longest_run": "Our DFT code, HSE06+SOC single point with band energies (24 atoms, 9 k-points, bands at 1 k-point): 13 min on 8 vCPUs (AMD EPYC)"}]}, "without_a_value": [{"methods": ["SCAN in VASP"], "why": "It gave no result. The electrons did not reach self-consistency."}, {"methods": ["revTPSS in VASP"], "why": "Our set-up doesn't run it."}, {"methods": ["r²SCAN-L in VASP"], "why": "Our set-up doesn't run it."}], "notes_on_the_results": {"notes_on_several_methods": [{"methods": ["PBE+D3", "revPBE+D3", "r²SCAN+D3", "HSE06+D3"], "note": "D3's coefficients change steeply with this crystal's size, which may have given it a false cell, energy, modulus or magnetic order."}]}}